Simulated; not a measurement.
{"formula": "Cr3Mn", "space_group": "P4/mmm", "property": "relaxed structure and formation energy", "method": {"name": "r²SCAN", "program": "dft", "known_error": "On magnetic metals in our tests, it missed measured formation enthalpies by 0.08 eV per atom and volumes by 2% on average. Its competing phases and elements may have used any of our builds. Put on one zero, their energies agreed within 0.13 meV per atom in nine of ten, but about one magnetic run in fifty ended in another state."}, "notes": ["A learned potential took the relaxation's first steps, and DFT finished it. No distortion of lower symmetry was looked for, except any that an order of spins or orbitals brings, so the crystal may be unstable against one.", "The hull is built from a list of measured and predicted phases of these elements, in the same method. Most of those were relaxed by a learned potential and then loosely by DFT, which in a few left the potential's cell as it was.", "In our tests the cohesive energies of 22 transition metals missed by 0.4 eV per atom on average, and a compound carries its elements' errors in proportion.", "The states at the Fermi level are averaged over about 0.1 eV.", "A label such as Cr1 counts that element's sites, in the structure's order.", "The formation energy is relative to antiferromagnetic bcc Cr and antiferromagnetic δ-Mn (lower in r²SCAN than its usual form).", "r²SCAN puts the magnetic metals Cr, Fe and Co too low in energy beside many of their compounds, so one that has been made can seem unstable, most of all where that element is among its competing phases. In our tests, the formation energies of CoSb, Co₂P, Zr₂Co, HfCo₂, FeGe, FeSi and Cr₃Si lay about 0.1 to 0.2 eV per atom above measured ones, but those of Pt's alloys with Cr or Fe (CrPt₃, FePt, FePt₃ and Fe₃Pt) lay about as far below.", "r²SCAN can give a metal moments that are too large, or that the real one lacks, and can choose the wrong order.", "r²SCAN's large moments on Cr made several metals' volumes over 5% too large in our tests."], "structure": {"cell": {"a": 2.99, "c": 6.034}, "sites": [["Cr", "1a", 0, 0, 0], ["Cr", "2h", 0.5, 0.5, 0.2473], ["Mn", "1b", 0, 0, 0.5]], "relaxed_in": "r²SCAN", "before_relaxation": {"source": "a calculated one from the Alexandria database", "space_group": "P4/mmm", "cell": {"a": 2.841, "c": 5.7}, "sites": [["Cr", "1a", 0, 0, 0], ["Cr", "2h", 0.5, 0.5, 0.2478], ["Mn", "1b", 0, 0, 0.5]]}}, "values": {"formation_energy_eV_per_atom": 0.023, "energy_above_hull_meV_per_atom": 23, "cohesive_energy_eV_per_atom": 3.4, "band_gap_eV": 0.0, "states_at_fermi_level_per_eV_per_atom": 0.47, "unenhanced_sommerfeld_coefficient_mJ_per_K2_per_mol_of_atoms": 1.12, "density_g_per_cm3": 6.49, "volume_Å3_per_atom": 13.49, "magnetic_order": "ferrimagnetic", "kind_of_order_is_decided_in_this_method": true, "net_moment_μB_per_formula_unit": 0.86, "dimensions_of_bonding": 3, "is_polar": false, "nearest_neighbours_Å": {"Cr–Cr": 2.59, "Cr–Mn": 2.61}, "neighbours": {"Cr1": "12 Cr (8 at 2.59 and 4 at 2.99 Å) and 2 Mn at 3.02 Å", "Cr2": "10 Cr (4 at 2.59 and 6 at 2.98 to 3.05 Å) and 4 Mn at 2.61 Å", "Mn": "10 Cr (8 at 2.61 and 2 at 3.02 Å) and 4 Mn at 2.99 Å"}, "lowest_mixture_of_other_formulas": [{"formula": "Cr", "share_of_atoms": 0.75}, {"formula": "Mn", "share_of_atoms": 0.25}], "energy_above_that_mixture_meV_per_atom": 23}, "notes_on_the_results": {"notes": ["Another structure of this formula, one built by analogy in space group Fm-3m, lies 9 meV per atom above the crystal."]}, "run_times": {"relaxation_and_ground_state": ["The learned potential PET-OMat, first guess at the structure, which DFT may not use (4 atoms): 12 s on 4 vCPUs (Intel Xeon).", "r²SCAN single point (4 atoms, 192 k-points, spin-polarised): 46 s on 4 vCPUs (AMD EPYC).", "r²SCAN relaxation, 2 runs (4 atoms, spin-polarised): 16 s (648 k-points, 5 steps) and 22 s (800 k-points, 9 steps) on 4 vCPUs (AMD EPYC).", "r²SCAN relaxation, 3 runs (spin-polarised): from 12 s (8 atoms, 350 k-points, 4 steps) to 34 s (8 atoms, 350 k-points, 17 steps) on 16 vCPUs (AMD EPYC), summing to 73 s.", "r²SCAN single point, 17 runs (spin-polarised, light settings): from 8 s (4 atoms, 810 k-points) to 23 s (8 atoms, 400 k-points) on 4 vCPUs (AMD EPYC), summing to 3.8 min.", "r²SCAN single point, 5 runs (8 atoms, spin-polarised): from 6 s (400 k-points, light settings) to 13 s (780 k-points) on 16 vCPUs (AMD EPYC), summing to 43 s.", "r²SCAN single point with band energies (4 atoms, 3,872 k-points, bands at 364 k-points, spin-polarised): 11 s on 16 vCPUs (AMD EPYC).", "Together these used 56 vCPU-minutes."]}}